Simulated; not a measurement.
{"formula": "Pd2Pt3", "space_group": "I4/mmm", "property": "a calculation that gave no result", "of": {"calculation": "magnetocrystalline anisotropy", "settings": {"functional": "r2SCAN", "self-consistent": false}}, "method": {"name": "magnetocrystalline anisotropy, for the crystal as relaxed in r²SCAN", "program": "dft"}, "notes": ["The remaining notes are on the crystal's structure and ground state.", "r²SCAN can give a metal moments that are too large, or that the real one lacks, and can choose the wrong order."], "caution": "The crystal's structure or ground state is in some doubt; see the notes after the results.", "structure": {"cell": {"a": 2.773, "c": 19.678}, "sites": [["Pd", "4e", 0, 0, 0.4001], ["Pt", "2a", 0, 0, 0], ["Pt", "4e", 0, 0, 0.1997]], "relaxed_in": "r²SCAN", "starting_structure": "a calculated one from the Alexandria database"}, "ground_state": {"method": "r²SCAN", "program": "dft", "energy_above_hull_meV_per_atom": 13, "magnetic_order": "ferromagnetic"}, "notes_on_the_results": {"notes": ["The anisotropy is not settled, since its moments vanish in this functional.", "The remaining notes are on the crystal's structure and ground state.", "The moments vanish in a run with spin–orbit coupling, so the magnetic order that is given may exist only without it."]}, "run_times": {"this_calculation": ["r²SCAN single point with force-theorem magnetic anisotropy, stopped by an error, 3 runs (5 atoms, 675 k-points, spin-polarised): 24 to 52 s each on 16 vCPUs (AMD EPYC), summing to 1.8 min."]}}